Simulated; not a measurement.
{"formula": "TiRhCuGa", "space_group": "F-43m", "property": "relaxed structure and formation energy", "method": {"name": "r²SCAN", "program": "dft", "known_error": "On alloys and other crystals with few anions or none in our tests, it missed measured formation enthalpies by 0.05 eV per atom and volumes by 1.5% on average. Its competing phases and elements may have used any of our builds. Put on one zero, their energies agreed within 0.13 meV per atom in nine of ten, but about one magnetic run in fifty ended in another state."}, "notes": ["A learned potential took the relaxation's first steps, and DFT finished it. No distortion of lower symmetry was looked for, except any that an order of spins or orbitals brings, so the crystal may be unstable against one.", "The hull is built from a list of measured and predicted phases of these elements, in the same method. Most of those were relaxed by a learned potential and then loosely by DFT, which in a few left the potential's cell as it was.", "In our tests the cohesive energies of 22 transition metals missed by 0.4 eV per atom on average, and a compound carries its elements' errors in proportion.", "The states at the Fermi level are averaged over about 0.1 eV.", "The formation energy is relative to ω-Ti (lower in r²SCAN than its usual form), fcc Rh, fcc Cu and α-Ga.", "Our list of phases has no other structure of this formula, so none was compared."], "structure": {"cell": {"a": 6.043}, "sites": [["Ti", "4a", 0, 0, 0], ["Rh", "4c", 0.25, 0.25, 0.25], ["Cu", "4d", 0.75, 0.75, 0.75], ["Ga", "4b", 0.5, 0.5, 0.5]], "relaxed_in": "r²SCAN", "before_relaxation": {"source": "a calculated one from the Open Quantum Materials Database", "space_group": "F-43m", "cell": {"a": 6.085}, "sites": [["Ti", "4a", 0, 0, 0], ["Rh", "4c", 0.25, 0.25, 0.25], ["Cu", "4d", 0.75, 0.75, 0.75], ["Ga", "4b", 0.5, 0.5, 0.5]]}}, "values": {"formation_energy_eV_per_atom": -0.558, "energy_above_hull_meV_per_atom": 60, "cohesive_energy_eV_per_atom": 4.77, "band_gap_eV": 0.0, "states_at_fermi_level_per_eV_per_atom": 0.75, "unenhanced_sommerfeld_coefficient_mJ_per_K2_per_mol_of_atoms": 1.76, "density_g_per_cm3": 8.55, "volume_Å3_per_atom": 13.79, "magnetic_order": "none", "dimensions_of_bonding": 3, "is_polar": false, "nearest_neighbours_Å": {"Rh–Ga": 2.62, "Ti–Cu": 2.62, "Ti–Rh": 2.62}, "neighbours": {"Ti": "4 Rh at 2.62 Å, 4 Cu at 2.62 Å and 6 Ga at 3.02 Å", "Rh": "4 Ti at 2.62 Å, 4 Ga at 2.62 Å and 6 Cu at 3.02 Å", "Cu": "4 Ti at 2.62 Å, 4 Ga at 2.62 Å and 6 Rh at 3.02 Å", "Ga": "4 Rh at 2.62 Å, 4 Cu at 2.62 Å and 6 Ti at 3.02 Å"}, "lowest_mixture_of_other_formulas": [{"formula": "Rh2TiGa", "space_group": "I4/mmm", "share_of_atoms": 0.5, "formation_energy_eV_per_atom": -0.951, "structure_is_from": "OQMD"}, {"formula": "TiCuGa", "space_group": "P6_3/mmc", "share_of_atoms": 0.375, "formation_energy_eV_per_atom": -0.379, "structure_is_by_analogy": true}, {"formula": "Cu", "share_of_atoms": 0.125}], "energy_above_that_mixture_meV_per_atom": 60}, "notes_on_the_results": {"notes": ["No lower state came from starting with parallel or opposed spins. The first, coarse run had moments, which died in the relaxation."]}, "run_times": {"relaxation_and_ground_state": ["The learned potential PET-MAD, first guess at the structure, which DFT may not use (4 atoms): 12 s on 4 vCPUs (Intel Xeon).", "r²SCAN single point, 7 runs: from 4 s (4 atoms, 8×8×8 k-mesh, light settings) to 17 s (8 atoms, 256 k-points, spin-polarised, light settings) on 4 vCPUs, summing to 61 s.", "r²SCAN relaxation, 3 runs (4 atoms, 4 steps): from 9 s to 16 s (both of those: 9×9×9 k-mesh, spin-polarised) on 4 vCPUs, summing to 39 s.", "r²SCAN single point with band energies (4 atoms, 9×9×9 k-mesh, bands at 132 k-points): 8 s on 4 vCPUs (Intel Xeon).", "Together these used 8.0 vCPU-minutes."]}}